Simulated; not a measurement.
{"material": "amorphous Al₀.₅Ho₀.₅O₁.₂₉N₀.₁₄ on 4H-SiC", "family": "amorphous insulators on GaN and silicon carbide", "design": {"channel": "4H-SiC", "host": "Ho", "guest": "Al", "share": 0.5, "nitrogen": 0.1}, "what": "one cell of amorphous Al₀.₅Ho₀.₅O₁.₂₉N₀.₁₄", "formula": "Al22Ho22N6O57", "method": "Quenched from the melt with the learned potential PET-MAD, which also gave the vibrations, and relaxed with its cell in r²SCAN (our DFT code). The gap with vibrations is from one snapshot, so its difference from the gap at rest is noisy. A gap is at Γ. It passes over one filled level for every 20 anions, and up to as many empty ones that are spread over fewer than ten atoms. The optical permittivity is from r²SCAN in VASP.", "check_against_measurements": {"summary": "Barriers for holes were compared with 18 photoemission values from three groups, mostly of simple oxides on GaN. A change of insulator within one group's values was 0.63 eV off, against 1.03 eV for predicting no change, but among the metal oxides alone it was hardly better than predicting no change. Barriers for electrons failed the same check (1.6 eV off, no better than no change), and oxynitrides, the interface's own dipole and the other properties are unchecked.", "properties": {"barrier for holes": {"bar": "missed, with an error in a change of 0.63 eV, where 0.5 was allowed and predicting no change gives 1.03", "least_change_taken_as_resolved": "0.65 eV"}}, "failed": {"barrier for electrons": "an error in a change of 1.63 eV, against a bar of 0.50 and 1.60 for predicting no change"}}, "known_limit": "Against 12 measured cases on GaN and SiC, ten of this method's conduction edges were within about 0.8 eV, as often high as low. MgO's was about 3 eV too low, and that of an oxide of Al and Ti 1.5 eV too high. So a change in the barrier for electrons between insulators was no better than predicting none. Where our DFT code holds a lanthanide's 4f shell in the core, it uses pslibrary's PAW files with an added f projector. That projector was set by agreement with VASP, so a repeat in VASP isn't wholly independent.", "caveats": ["The learned potential treated Ho as Y. DFT has Ho with its 4f shell in the core, so the edges leave out any 4f levels.", "By our own rule, a cell is partly crystallised if its cations' strongest Bragg peak is over half a perfect crystal's. Glassy ones have 0.15 to 0.4 of it, and some lie between.", "The hybrid's gaps of these glasses can miss those of real films by about 2 eV either way. Silica's is 9.9 eV against a measured 8.9 (Afanas'ev and Stesmans, 2000), and MgO's barriers on GaN are 2.3 eV for holes and 0.1 for electrons, against a measured 1.2 and 2.8 (Supardan and colleagues, 2019)."], "quench_ps": 14.1, "partly_crystallised": false, "density_g_cm3": 5.991, "optical_permittivity_zz": 3.361, "gap_ev": {"r2scan": 3.702, "hse06": 4.583, "dielectric_dependent_pbe0": 5.72, "dielectric_dependent_pbe0_with_vibrations": 5.672}, "cations": {"Al": {"anions_around": 4.136, "median_bond_angstrom": 1.783}, "Ho": {"anions_around": 6.318, "median_bond_angstrom": 2.305}}, "largest_force_left_ev_angstrom": 0.029, "structure_from_learned_potential": {"lattice_angstrom": [[11.357, 0.0, 0.0], [0.0, 11.357, 0.0], [0.0, 0.0, 11.357]], "sites_fractional": [["Ho", 0.9393, 0.7461, 0.7613], ["Ho", 0.0269, 0.4522, 0.2348], ["Al", 0.1269, 0.6153, 0.9619], ["Ho", 0.0798, 0.831, 0.2036], ["O", 0.5834, 0.5841, 0.3465], ["Ho", 0.165, 0.4991, 0.6698], ["Ho", 0.3377, 0.8089, 0.6277], ["Al", 0.8492, 0.9915, 0.2205], ["O", 0.9744, 0.5613, 0.6745], ["O", 0.7864, 0.6463, 0.8709], ["O", 0.1054, 0.7645, 0.3957], ["Ho", 0.4784, 0.5337, 0.5956], ["O", 0.6182, 0.0742, 0.4023], ["Ho", 0.837, 0.5727, 0.0457], ["N", 0.6228, 0.454, 0.1139], ["O", 0.7509, 0.1011, 0.8708], ["O", 0.5453, 0.7785, 0.8408], ["O", 0.9248, 0.7893, 0.5647], ["O", 0.9293, 0.4399, 0.4304], ["Al", 0.3904, 0.2758, 0.6193], ["Ho", 0.9883, 0.6258, 0.4798], ["Al", 0.7259, 0.3415, 0.1541], ["O", 0.1155, 0.9991, 0.873], ["N", 0.7272, 0.9707, 0.1227], ["O", 0.9563, 0.1934, 0.8742], ["Ho", 0.6162, 0.0847, 0.0125], ["Al", 0.7679, 0.7824, 0.5332], ["Ho", 0.0061, 0.2534, 0.4991], ["O", 0.6212, 0.8024, 0.4679], ["Al", 0.4591, 0.8957, 0.8952], ["Al", 0.5188, 0.7254, 0.3819], ["O", 0.3228, 0.8381, 0.847], ["O", 0.4047, 0.4365, 0.9606], ["O", 0.8036, 0.6639, 0.414], ["O", 0.5027, 0.8963, 0.0438], ["O", 0.4912, 0.9538, 0.6053], ["Al", 0.6263, 0.8473, 0.1433], ["O", 0.2546, 0.9207, 0.5047], ["O", 0.2209, 0.5642, 0.2586], ["Ho", 0.8203, 0.0629, 0.693], ["Al", 0.3001, 0.3799, 0.8672], ["O", 0.7368, 0.6937, 0.6585], ["O", 0.8388, 0.4375, 0.2002], ["O", 0.7407, 0.2406, 0.0413], ["Al", 0.4643, 0.4381, 0.102], ["Al", 0.2425, 0.6848, 0.3853], ["O", 0.1377, 0.8224, 0.6914], ["Al", 0.2701, 0.0716, 0.4835], ["O", 0.4162, 0.3633, 0.4945], ["N", 0.388, 0.6836, 0.467], ["Al", 0.8288, 0.7272, 0.2704], ["O", 0.2786, 0.7748, 0.2432], ["O", 0.9804, 0.9998, 0.1365], ["O", 0.2657, 0.6534, 0.0165], ["O", 0.1259, 0.3163, 0.3502], ["Ho", 0.0624, 0.9191, 0.526], ["Al", 0.457, 0.0751, 0.6935], ["O", 0.3392, 0.6228, 0.7051], ["O", 0.1822, 0.4938, 0.8662], ["O", 0.1783, 0.5568, 0.4846], ["N", 0.3132, 0.1357, 0.633], ["Ho", 0.4113, 0.6276, 0.8797], ["Ho", 0.0463, 0.3479, 0.9545], ["Ho", 0.9303, 0.0089, 0.9488], ["O", 0.4846, 0.0374, 0.8409], ["Ho", 0.1383, 0.1485, 0.7544], ["Al", 0.8051, 0.2528, 0.8938], ["N", 0.7118, 0.7058, 0.157], ["O", 0.3536, 0.3879, 0.7197], ["O", 0.7794, 0.2139, 0.5276], ["O", 0.8906, 0.8658, 0.3022], ["O", 0.1207, 0.0959, 0.4312], ["Al", 0.7464, 0.1599, 0.3854], ["O", 0.5765, 0.5593, 0.7706], ["Al", 0.6004, 0.594, 0.19], ["Al", 0.6069, 0.9543, 0.5015], ["O", 0.6641, 0.4318, 0.5698], ["Al", 0.1635, 0.8551, 0.8468], ["N", 0.0603, 0.7546, 0.9246], ["Al", 0.3084, 0.6494, 0.1607], ["O", 0.0498, 0.2903, 0.1291], ["O", 0.2126, 0.2607, 0.8927], ["O", 0.8718, 0.9136, 0.7971], ["O", 0.1979, 0.9887, 0.1871], ["Ho", 0.3799, 0.9602, 0.2127], ["O", 0.1043, 0.3209, 0.6433], ["O", 0.7557, 0.2945, 0.7462], ["Ho", 0.7443, 0.4686, 0.391], ["O", 0.5371, 0.2099, 0.6486], ["O", 0.4513, 0.5996, 0.1367], ["O", 0.688, 0.2831, 0.3021], ["O", 0.4836, 0.1191, 0.1495], ["Ho", 0.2808, 0.4178, 0.3672], ["O", 0.5209, 0.8261, 0.2623], ["O", 0.3963, 0.3651, 0.2203], ["Al", 0.6587, 0.6915, 0.7907], ["O", 0.8765, 0.1152, 0.3179], ["O", 0.9557, 0.6536, 0.218], ["Al", 0.6721, 0.2846, 0.6187], ["O", 0.0332, 0.5232, 0.044], ["O", 0.9969, 0.087, 0.6261], ["O", 0.7474, 0.9434, 0.5661], ["Ho", 0.0919, 0.138, 0.2363], ["O", 0.8563, 0.4108, 0.9117], ["Ho", 0.7952, 0.4896, 0.7398], ["Ho", 0.494, 0.2154, 0.3032], ["O", 0.3613, 0.0981, 0.3636]]}, "structure_after_r2scan": {"lattice_angstrom": [[11.173, -0.017, 0.234], [-0.017, 11.416, 0.206], [0.234, 0.206, 11.348]], "sites_fractional": [["Ho", 0.9326, 0.7445, 0.756], ["Ho", 0.0266, 0.4518, 0.2387], ["Al", 0.1219, 0.6114, 0.9625], ["Ho", 0.0865, 0.8355, 0.2143], ["O", 0.5829, 0.584, 0.3407], ["Ho", 0.1572, 0.5002, 0.6717], ["Ho", 0.3361, 0.81, 0.6242], ["Al", 0.8499, 0.9886, 0.2153], ["O", 0.9702, 0.5624, 0.6698], ["O", 0.7792, 0.639, 0.8667], ["O", 0.1154, 0.7709, 0.4016], ["Ho", 0.4708, 0.5325, 0.5968], ["O", 0.6173, 0.0738, 0.4008], ["Ho", 0.8322, 0.565, 0.0361], ["N", 0.6301, 0.4582, 0.1059], ["O", 0.753, 0.1035, 0.8692], ["O", 0.5418, 0.7743, 0.8474], ["O", 0.9275, 0.7881, 0.5579], ["O", 0.9285, 0.4399, 0.4312], ["Al", 0.3905, 0.2763, 0.6187], ["Ho", 0.9897, 0.6286, 0.4695], ["Al", 0.7283, 0.3416, 0.1522], ["O", 0.1092, 0.993, 0.8733], ["N", 0.7369, 0.9689, 0.1084], ["O", 0.9603, 0.1932, 0.8853], ["Ho", 0.613, 0.0823, 0.0089], ["Al", 0.7697, 0.7826, 0.5285], ["Ho", 0.0064, 0.2571, 0.5076], ["O", 0.622, 0.8033, 0.4679], ["Al", 0.4562, 0.8933, 0.8975], ["Al", 0.5248, 0.7259, 0.3811], ["O", 0.3194, 0.8357, 0.8462], ["O", 0.4046, 0.4384, 0.9566], ["O", 0.799, 0.6602, 0.4172], ["O", 0.5055, 0.8993, 0.0436], ["O", 0.4901, 0.9517, 0.6103], ["Al", 0.6334, 0.8458, 0.1366], ["O", 0.259, 0.9267, 0.5024], ["O", 0.2273, 0.5661, 0.2632], ["Ho", 0.8142, 0.0562, 0.692], ["Al", 0.3013, 0.3799, 0.866], ["O", 0.7385, 0.6967, 0.6586], ["O", 0.8389, 0.4382, 0.2009], ["O", 0.7375, 0.2395, 0.0418], ["Al", 0.4687, 0.4423, 0.0939], ["Al", 0.2489, 0.6834, 0.3864], ["O", 0.1354, 0.826, 0.6893], ["Al", 0.2694, 0.0782, 0.487], ["O", 0.4171, 0.3658, 0.492], ["N", 0.39, 0.6876, 0.4692], ["Al", 0.833, 0.721, 0.2699], ["O", 0.2861, 0.7763, 0.2379], ["O", 0.9881, 0.9982, 0.1333], ["O", 0.2582, 0.6512, 0.0189], ["O", 0.1254, 0.3167, 0.3532], ["Ho", 0.0656, 0.922, 0.5314], ["Al", 0.4544, 0.0738, 0.6939], ["O", 0.33, 0.6238, 0.7042], ["O", 0.1813, 0.4919, 0.8689], ["O", 0.1803, 0.5553, 0.486], ["N", 0.3109, 0.1364, 0.6348], ["Ho", 0.4012, 0.6294, 0.8746], ["Ho", 0.0462, 0.3454, 0.9616], ["Ho", 0.9193, 0.0047, 0.9511], ["O", 0.484, 0.036, 0.8412], ["Ho", 0.1324, 0.1501, 0.7624], ["Al", 0.8076, 0.2531, 0.8921], ["N", 0.7224, 0.7036, 0.1523], ["O", 0.3557, 0.3897, 0.7161], ["O", 0.7812, 0.2133, 0.5251], ["O", 0.8866, 0.8615, 0.2988], ["O", 0.118, 0.1019, 0.4394], ["Al", 0.7474, 0.1599, 0.3853], ["O", 0.5668, 0.5618, 0.7647], ["Al", 0.6027, 0.5943, 0.1843], ["Al", 0.6078, 0.9529, 0.5018], ["O", 0.6632, 0.4334, 0.5704], ["Al", 0.1563, 0.8513, 0.8445], ["N", 0.0503, 0.7432, 0.9149], ["Al", 0.3117, 0.6521, 0.1574], ["O", 0.0511, 0.2907, 0.1363], ["O", 0.2124, 0.2596, 0.8934], ["O", 0.8668, 0.9109, 0.7976], ["O", 0.199, 0.9915, 0.2122], ["Ho", 0.3842, 0.9638, 0.2251], ["O", 0.1029, 0.3228, 0.6467], ["O", 0.7599, 0.2974, 0.7438], ["Ho", 0.7444, 0.4686, 0.39], ["O", 0.538, 0.2095, 0.6492], ["O", 0.4565, 0.6036, 0.1236], ["O", 0.6894, 0.2843, 0.3031], ["O", 0.4862, 0.1202, 0.1511], ["Ho", 0.2812, 0.4163, 0.3679], ["O", 0.529, 0.8287, 0.2612], ["O", 0.3992, 0.3688, 0.2176], ["Al", 0.6531, 0.6885, 0.7888], ["O", 0.8756, 0.1096, 0.3111], ["O", 0.9725, 0.6498, 0.2473], ["Al", 0.6752, 0.2862, 0.6198], ["O", 0.0259, 0.5195, 0.0489], ["O", 0.9945, 0.0892, 0.6354], ["O", 0.75, 0.9426, 0.5616], ["Ho", 0.0838, 0.1377, 0.2447], ["O", 0.8582, 0.4097, 0.9073], ["Ho", 0.7922, 0.491, 0.736], ["Ho", 0.496, 0.2197, 0.2979], ["O", 0.3635, 0.1054, 0.3652]]}, "run_times": ["r²SCAN and HSE06 on the channel's crystal in our DFT code (8 atoms): 8 s on 16 vCPUs (Intel Xeon).", "melt, quench and vibrations of the glass with PET-MAD, 6 runs (107 atoms): 2,493 to 2,924 s each on 4 vCPUs (AMD EPYC).", "r²SCAN relaxation of the glass in our DFT code, 6 runs (107 atoms): 210 to 555 s each on 16 vCPUs (Intel Xeon).", "levels of the glass in our DFT code, once with HSE06 and twice with dielectric-dependent PBE0, 6 runs (107 atoms): 309 to 579 s each on 16 vCPUs (Intel Xeon).", "melt and quench of the insulator on the channel with PET-MAD, 10 runs (286 atoms): 838 to 1,569 s each on 16 vCPUs (AMD EPYC, Intel Xeon).", "r²SCAN relaxation of the stack in our DFT code, 10 runs (382 atoms): 249 to 784 s each on 16 vCPUs (Intel Xeon)."]}